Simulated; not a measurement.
{"formula": "Mn3O4", "space_group": "I4_1/amd", "property": "relaxed structure and ground state", "method": {"name": "r²SCAN", "program": "ABINIT 10.8.3", "in_general": "The crystal is relaxed with density functional theory in ABINIT, a plane-wave PAW code, using r²SCAN, a meta-GGA functional, with spin. DFT starts from a learned potential's guess (PET-MAD or PET-OMat) where that lies near the starting structure, and from the starting structure too where the guess goes far. A few collinear magnetic orders are tried wherever a moment survives, and the relaxation keeps the starting symmetry unless such an order lowers it. All this is at 0 K, for perfectly ordered crystals, without zero-point energy, spin–orbit coupling, a Hubbard U or long-range dispersion forces. ABINIT's PAW files are the JTH set, which was made with PBE.", "caveats": ["With this program's PAW files, the formation energies of some oxides, nitrides and fluorides lay 0.04 to 0.07 eV per atom from another program's in tests."]}, "structure": {"origin_choice": 2, "cell": {"a": 5.76, "c": 9.419}, "sites": [["Mn", "4a", 0, 0.75, 0.125], ["Mn", "8d", 0, 0, 0.5], ["O", "16h", 0, 0.0267, 0.2569]], "relaxed_in": "r²SCAN", "starting_structure": "a measured one from the Crystallography Open Database", "before_relaxation": {"space_group": "I4_1/amd", "origin_choice": 2, "cell": {"a": 5.769, "c": 9.46}, "sites": [["Mn", "4a", 0, 0.75, 0.125], ["Mn", "8d", 0, 0, 0.5], ["O", "16h", 0, 0.0277, 0.2592]]}}, "values": {"volume_Å3_per_atom": 11.16, "density_g_per_cm3": 4.86, "formation_energy_eV_per_atom": -2.066, "band_gap_eV": 1.08, "least_direct_gap_eV": 1.09, "magnetic_order": "antiferromagnetic", "net_spin_moment_μB_per_formula_unit": 0.0, "largest_atomic_spin_moment_μB": 3.91}, "measured": ["Measured at 295 K: a = 5.769 Å and c = 9.460 Å (Baron et al., American Mineralogist 83, 786, 1998; COD 9001963). The relaxed volume is 0.7% smaller. In the measured cell, the relaxed fractional coordinates put every atom within 0.03 Å of its measured place."], "notes_on_the_results": {"notes": ["Relaxed Mn₃O₄: space group I4_1/amd, 14 atoms in the primitive cell, 11.16 Å³ per atom, 4.86 g/cm³", "Neighbours: Mn1 has 4 O at 2.02 Å [MnO₄ tetrahedron, angles 104 to 112°]. Mn2 has 6 O (4 at 1.93 and 2 at 2.29 Å) [MnO₆ octahedron, uneven bonds, angles 83 to 97°]. O has 4 Mn (2 at 1.93, 1 at 2.02 and 1 at 2.29 Å). The shortest Mn–Mn distance is 2.88 Å.", "Formation energy: −2.066 eV per atom, from antiferromagnetic δ-Mn (space group Im-3m, lower in r²SCAN than its usual form) and O₂ molecules.", "Magnetism: antiferromagnetic, with no net moment. Spins are opposed in all of the Mn2–Mn2 pairs at 2.88 Å and in half at 3.11 Å. The spins form (110) layers 1.0 Å apart, two up and two down. The moments within atomic spheres, whose radii are about 0.4 of each atom's shortest bond and so grow with it, are Mn1 ±3.91; Mn2 ±3.24; O ±0.06 and ±0.03 μB.", "This is the lowest state found from 14 collinear starts. On the structure relaxed from parallel spins, rougher runs with fewer k-points give the states these energies in meV per Mn, by the share of pairs that are opposed: this order (all of Mn2–Mn2 at 2.90 Å and all of Mn1–Mn1 at 3.74 Å), −76; all of Mn2–Mn2 at 2.90 Å and half of Mn1–Mn1 at 3.74 Å, −72; all of Mn2–Mn2 at 2.90 Å and none of Mn1–Mn1 at 3.74 Å, −69; parallel, 0. With each relaxed and with the full k-points, this state lies 82 meV per Mn below parallel spins. The list leaves out further states, from −66 up.", "This order strains the crystal by up to 0.5% and shifts atoms by up to 0.03 Å, which is averaged out in the structure above.", "Band gap (r²SCAN): 1.08 eV, indirect, from a point near k = (0.38, 0.38, 0.57) to a point near k = (0.5, 0.5, 0.35). At their nearest, the two edges' k-points lie 0.19 Å⁻¹ apart. The least direct gap is 1.09 eV, at a point near k = (0.5, 0.5, 0.36). Here k is in the reciprocal axes of the conventional cell."]}, "run_times": {"this_calculation": ["ABINIT, r²SCAN single point, 21 runs (spin-polarised): from 3.7 min (14 atoms, 75 k-points, light settings) to 3.9 h (14 atoms, 128 k-points) on 16 vCPUs (AMD EPYC), summing to 10 h.", "The learned potential PET-OMat, finite-difference Hessian to precondition DFT's relaxation, 4 runs: from 10 s (14 atoms) to 17 s (28 atoms) on 4 vCPUs, summing to 53 s.", "ABINIT, r²SCAN relaxation, 4 runs (spin-polarised): from 16 min (14 atoms, 75 k-points, 3 steps) to 3.9 h (14 atoms, 32 k-points, 8 steps) on 16 vCPUs (AMD EPYC), summing to 6.9 h.", "ABINIT, r²SCAN single point with band energies (14 atoms, 128 k-points, bands at 240 k-points, spin-polarised): 3.9 h on 16 vCPUs (AMD EPYC).", "Together these used 336 vCPU-hours."]}}